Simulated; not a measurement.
{"formula": "Na3VO3S", "space_group": "R3c", "property": "spin–orbit splittings at the band edges", "method": {"name": "r²SCAN with spin–orbit coupling", "program": "dft", "known_error": "In our tests on 11 semiconductors with no atom heavier than tellurium, r²SCAN's split-off energies were typically 5% under the measured ones (in Carrier and Wei, arXiv:cond-mat/0403409), while its gaps are usually too narrow, and its spin splittings have had only one test against measurement (Sakano et al., arXiv:1205.3005)."}, "notes": ["The bands, and so the gap, were made self-consistent with spin–orbit coupling, with no atom moved.", "The remaining notes are on the crystal's structure and ground state.", "In a chromate or an alkali metal's vanadate, the gap in r²SCAN can be too wide, as four were by 15 to 23% in our tests."], "structure": {"cell": {"a": 8.51, "c": 12.164}, "sites": [["Na", "18b", -0.0003, 0.309, 0], ["V", "6a", 0, 0, 0.2176], ["O", "18b", 0.0002, 0.1888, 0.1742], ["S", "6a", 0, 0, 0.4009]], "relaxed_in": "r²SCAN", "starting_structure": "a calculated one from the Materials Project"}, "values": {"r²SCAN_gap_without_the_coupling_eV": 3.39, "r²SCAN_gap_with_the_coupling_eV": 3.37, "valence_top_at": "Γ", "conduction_bottom_at": "Γ", "valence_spin_splitting_meV": 0, "valence_spin_splitting_coefficient_α_eV_Å": "under 0.05", "conduction_spin_splitting_meV": 0, "conduction_spin_splitting_coefficient_α_eV_Å": "under 0.05"}, "ground_state": {"method": "r²SCAN", "program": "dft", "energy_above_hull_meV_per_atom": 0, "magnetic_order": "none"}, "notes_on_the_results": {"notes": ["Without the coupling, neither edge is a threefold level that lies clear of the other bands, so no split-off energy is given.", "Spins at the valence edge: the band's two branches lie within 1 meV of each other. Near Γ they have no splitting that is linear in k, or one with a coefficient under 0.05 eV Å. The fit gives about 0.006, which is too small to be resolved here.", "Spins at the conduction edge: the band's two branches lie within 1 meV of each other. Near Γ they have no splitting that is linear in k, or one with a coefficient under 0.05 eV Å. The fit gives about 0.006, which is too small to be resolved here."]}, "run_times": {"this_property": ["r²SCAN+SOC single point with band energies (16 atoms, 50 k-points, with a search for the band edges over many further k-points): 39 s on 16 vCPUs (AMD EPYC)."]}}